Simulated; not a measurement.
{"step": "Al(CH3CH(CH2)CH3)2(hfac)* → Al(CH3CH(CH2)CH3)2* + hfac*", "abbreviations": {"CH3CH(CH2)CH3": "isobutyl, C4H9", "hfac": "hexafluoroacetylacetonate, C5HO2F6"}, "face": "θ-CuAl₂(101)", "about": "Part of a network of reactions for the thermal atomic layer deposition of CuAl2 on itself. The slab was cut from the crystal at rev-vdW-DF2's lattice (a = 6.044, c = 4.870 Å), and is 6.3 Å thick, with its lowest 42% of atoms held and Al and Cu outermost. In rev-vdW-DF2 its surface energy is 20% above that of the lowest face that was tried, (001), at chemical potentials midway between those of the film's equilibria with its two neighbouring solids. In rev-vdW-DF2's tests of this slab with Cl, CO and an adatom, a finer k-mesh than the energies' moved an energy of adsorption by up to 0.03 eV (2.5%), a wider cell (where the site was the same) by 0.01 eV (1.1%), and more held layers by 0.11 eV (10.4%), where the percentages are of those energies' mean size. By rev-vdW-DF2's static energies this ending would take up more Al even at the film's Al-poor limit, so a lone fragment here binds to a face that would probably be partly covered. The film is taken to be this form of the crystal, though it may grow in another, or be amorphous.", "method": "Plane-wave PAW DFT in our DFT code. rev-vdW-DF2 made the structures and vibrations, from starts that learned potentials proposed, and r²SCAN+rVV10, optB88-vdW and RPBE are single points on those structures. optB88-vdW is close kin to rev-vdW-DF2, so their agreement shows little, and RPBE has no dispersion, so it binds large fragments too weakly. A star marks what is adsorbed. Each fragment is alone in its cell on a clean face, where a film that grows is crowded and rough. Energies are electronic, with no zero-point energy unless they say so. The slab is Al64Cu32, with its lowest 40 atoms held, in a cell of 1.88 nm² by 27.5 Å, with a dipole correction. Its k-mesh is 2×2 shifted for structures and 2×2 shifted for energies, which are extrapolated from a Gaussian smearing of 0.2 eV. Each energy had a search for lower electronic states. rev-vdW-DF2's also tested for a magnet, and the other methods have spin only where it found one. Wavenumbers are with the slab held still, so by the reduced mass the stretch of a bond to one of its atoms is too low, by up to about half where that atom is much the lighter. Reactants and products are each at their lowest found, and apart, from runs that aren't among those timed here. Free molecules and solids were relaxed in rev-vdW-DF2 too, in cells and meshes of their own, and each method has one cutoff for them and the slab. Atoms count as bonded within 1.22 times the sum of their covalent radii plus 0.1 Å, and hollows of different stacking aren't told apart.", "search": "The learned potential PET-MAD began 32 scans, and refined the lowest, which it also tried at 24 other places. Another learned potential climbed from 32 copies of the lowest tops. DFT tried 3 of the lowest paths, and a lower one may exist. Moves between sites and conformers are taken to be faster than the step. One calculator jumped between all these structures, which is the likely cause of any warning on its trajectory's energy.", "known_errors": ["Against 15 barriers of small molecules on Ru, Rh, Ir and NiAl, derived from measurements (three are those of functionals that match molecular beams, one of them RPBE), the mean absolute error was 0.41 eV (46% of the mean size) in rev-vdW-DF2, 0.50 (55%) in r²SCAN+rVV10, 0.35 (39%) in optB88-vdW and 0.16 (18%) in RPBE. On average rev-vdW-DF2 put the 7 from the gas 0.56 eV (77%) too low, the 5 splittings on the surface 0.29 eV (31%) too low and the 3 recombinations 0.28 eV (22%) too high. In rev-vdW-DF2, 29 differences between them of over 0.2 eV (0.87 on average) were 58% off, and 86% had the right sign. So rev-vdW-DF2 missed our pass mark (0.2 eV and 25%, with differences under 50% off and 85% right in sign). RPBE met it. Trends between faces are barely tested. No measured case had a halogen, a precursor or a large ligand, or was on Mo or a silicide.", "In all 26 whole reactions that were checked against tabulated enthalpies (of metal halides, carbonyls and RuO₄), all four methods put the way from the gaseous precursor to the film too far uphill, by a mean 1.6 to 1.9 eV a molecule (47% to 57% of the mean size). Their spread doesn't show this error, and how it's shared among the steps is unknown.", "A random 162 steps were searched again on PET-MAD alone, about three times as hard and from another seed. In rev-vdW-DF2 its top was over 0.1 eV lower (about 14% of a typical barrier) in 24, and that much higher in 11. Only 10 of the lower ones were converged saddles that lead to the products, and those were at most 0.5 eV lower.", "As a test of the program alone, VASP made r²SCAN+rVV10 single points on the same structures for 1099 steps of smaller fragments without spin. Its barriers differed from our DFT code's by a mean 0.004 eV (0.6% of their mean size), and by at most 0.03."], "outcome": "The top is a saddle that was converged on DFT's forces, with a negative curvature along its mode. DFT relaxations from its two sides gave the structures before and after it. Those could stop at 0.05 eV/Å, so either may be a shelf and no true minimum. It's the highest point of a path of several stages, not all of which DFT followed. An earlier saddle, 0.13 eV lower in rev-vdW-DF2, changes how the reactants are bound, and this top is from a further search that began beyond it.", "top_above_the_reactants_eV": {"r²SCAN+rVV10": 1.17, "optB88-vdW": 1.1, "RPBE": 0.64}, "top_above_the_free_molecule_eV": {"r²SCAN+rVV10": -0.95, "optB88-vdW": -1.06, "RPBE": 1.09, "signs": "differ, but only by RPBE's"}, "reaction_energy_eV": {"rev-vdW-DF2": 0.43, "r²SCAN+rVV10": 0.41, "optB88-vdW": 0.49, "RPBE": 0.58, "range": "0.17 eV, 36% of their mean size (0.08 eV without RPBE)", "signs": "agree"}, "rates": {"about": "By transition-state theory, at kT/h over the highest in free energy of the top and the two sides, with no tunnelling, diffusion or count of equivalent paths. Where two fragments meet, a constant is per site, and is to be multiplied by both coverages. The adsorbate's atoms vibrate harmonically on a rigid slab, with imaginary modes and those under 50 cm⁻¹ raised to that, which understates the entropy of what is loosely bound.", "°C": [200, 300, 400], "forward": {"rev-vdW-DF2_zero_point_change_to_the_top_eV": -0.06, "rev-vdW-DF2_prefactor_over_the_top_at_300_°C_per_s": "2.3e+14", "log10_rate_constant_per_s": {"rev-vdW-DF2": [3.3, 5.3, 6.7], "r²SCAN+rVV10": [2.4, 4.6, 6.1], "optB88-vdW": [3.2, 5.2, 6.6], "RPBE": [8.1, 9.3, 10.1], "range": [5.7, 4.7, 4.0], "range_without_RPBE": [0.9, 0.7, 0.6]}}, "backward": {"rev-vdW-DF2_zero_point_change_to_the_top_eV": 0.01, "rev-vdW-DF2_prefactor_over_the_top_at_300_°C_per_s": "2.1e+13", "log10_rate_constant_per_s": {"rev-vdW-DF2": [6.2, 7.5, 8.4], "r²SCAN+rVV10": [5.2, 6.6, 7.7], "optB88-vdW": [6.7, 7.9, 8.7], "RPBE": [12.6, 12.8, 12.9], "range": [7.4, 6.2, 5.2], "range_without_RPBE": [1.5, 1.3, 1.0]}}, "from_the_gas": {"about": "Of an ideal gas that is trapped at every collision, and then either leaves or takes this step, on 15 sites a nm².", "collisions_per_site_and_s_at_10_Pa": [4300.0, 3900.0, 3600.0], "log10_chance_per_collision": {"rev-vdW-DF2": [0.0, 0.0, -0.1], "r²SCAN+rVV10": [0.0, 0.0, 0.0], "optB88-vdW": [0.0, 0.0, 0.0], "RPBE": [-17.2, -15.1, -13.6], "range": [17.2, 15.1, 13.6], "range_without_RPBE": [0.0, 0.0, 0.1]}}}, "in_rev-vdW-DF2": {"apart": {"Al(CH3CH(CH2)CH3)2(hfac)*": "O to 1 Al (×2); C to 1 Cu", "Al(CH3CH(CH2)CH3)2*": "Al to 1 Al and 1 Cu", "hfac*": "O to 1 Al; C to 1 Cu; C to 1 Al; O to 2 Al; F to 1 Al"}, "along_the_path": {"before": {"eV_against_the_top_on_the_structures_mesh": -0.61, "parting_Al1–O28_Å": 1.97, "bonded": "Al to 1 Al and 1 Cu; O to 1 Al (×2); C to 1 Cu"}, "top": {"eV_against_the_top_on_the_structures_mesh": 0.0, "parting_Al1–O28_Å": 4.24, "bonded": "Al to 1 Al and 1 Cu; O to 1 Al (×2); C to 1 Cu"}, "after": {"eV_against_the_top_on_the_structures_mesh": -0.07, "parting_Al1–O28_Å": 4.6, "bonded": "Al to 1 Al and 1 Cu; O to 2 Al; C to 1 Cu; O to 1 Al"}}, "at_the_top": {"bonds_to_the_slab_Å": {"Al1–Cu(s)": [2.46], "Al1–Al(s)": [2.91], "O28–Al(s)": [1.77], "C32–Cu(s)": [2.1], "O33–Al(s)": [1.75]}, "own_bonds_Å": {"Al1–C2": 1.98, "C2–C5": 1.54, "C5–C7": 1.53, "C5–C11": 1.53, "Al1–C15": 1.99, "C15–C18": 1.54, "C18–C20": 1.53, "C18–C24": 1.53, "O28–C29": 1.34, "C29–C30": 1.35, "C30–C32": 1.49, "C32–O33": 1.42, "C32–C34": 1.52, "C34–F35": 1.36, "C34–F36": 1.37, "C34–F37": 1.36, "C29–C38": 1.51, "C38–F39": 1.37, "C38–F40": 1.35, "C38–F41": 1.36}, "bader_charge_e": -1.59, "bader_charges_e": {"Al1": 1.95, "C2": -0.69, "C5": 0.09, "C7": 0.03, "C11": 0.03, "C15": -0.69, "C18": 0.09, "C20": 0.01, "C24": 0.03, "O28": -1.41, "C29": 0.58, "C30": 0.01, "C32": 0.37, "O33": -1.28, "C34": 1.67, "F35": -0.65, "F36": -0.67, "F37": -0.62, "C38": 1.71, "F39": -0.64, "F40": -0.63, "F41": -0.63}, "work_function_eV": {"clean": 4.58, "with_it": 4.83}, "d_band_centre_of_the_bonded_atoms_when_clean_eV": -3.3, "largest_move_of_a_slab_atom_Å": 0.94, "wavenumbers_cm-1": "46i 26 30 36 38 42 46 50 55 57 65 67 70 80 82 91 93 114 133 142 162 174 216 228 237 242 245 266 276 280 281 302 321 335 364 367 390 397 406 416 457 470 490 516 548 558 587 611 623 634 637 653 665 698 782 810 813 821 872 897 906 933 933 938 942 955 989 996 1013 1023 1042 1052 1059 1073 1123 1136 1139 1145 1150 1153 1174 1180 1188 1246 1297 1299 1304 1307 1346 1348 1350 1362 1366 1376 1379 1430 1432 1439 1440 1450 1450 1453 1455 1624 2846 2854 2877 2884 2903 2905 2923 2924 2927 2934 2984 2988 2988 2995 2997 3000 3001 3013 3083"}}, "notes": ["Whatever has over nine atoms other than H is in a wider cell than the rest. Each energy is taken against its own cell's clean slab.", "In RPBE the reactant lies above the free molecule at this structure, so that method's rates here mean little.", "No barrier was sought between the gas and its adsorbed state."], "doubts": ["Some of these results are doubtful; see the notes after them."], "notes_on_the_results": {"doubts": ["Al(CH3CH(CH2)CH3)2(hfac)* moves an atom of the slab by 0.81 Å, so it doesn't simply lie on the face as that was cut.", "hfac* moves an atom of the slab by 0.81 Å, so it doesn't simply lie on the face as that was cut.", "The top moves an atom of the slab by 0.94 Å, so it doesn't simply lie on the face as that was cut."]}, "run_times": ["a search for a fragment's poses with the learned potential PET-MAD (137 atoms): 1,952 s on 16 vCPUs (AMD EPYC).", "a search for a step's saddles with the learned potential PET-MAD, 2 runs (137 atoms): 2,027 to 3,028 s each on 16 vCPUs (AMD EPYC).", "rev-vdW-DF2 search for a saddle and its ends in our DFT code, with the learned potential PET-MAD choosing the steps, 2 runs (137 atoms): 2,172 to 3,507 s each on 16 vCPUs (AMD EPYC, Intel Xeon).", "rev-vdW-DF2 relaxation of a slab in our DFT code (96 atoms): 142 s on 16 vCPUs (Intel Xeon).", "rev-vdW-DF2 single point on a slab in our DFT code, with a search for lower electronic states, 3 runs (96 to 137 atoms): 43 to 300 s each on 16 vCPUs (AMD EPYC, Intel Xeon).", "r²SCAN+rVV10 single point on a slab in our DFT code, with a search for lower electronic states, 2 runs (96 to 137 atoms): 154 to 397 s each on 16 vCPUs (AMD EPYC, Intel Xeon).", "optB88-vdW single point on a slab in our DFT code, with a search for lower electronic states, 2 runs (96 to 137 atoms): 51 to 272 s each on 16 vCPUs (Intel Xeon).", "RPBE single point on a slab in our DFT code, with a search for lower electronic states, 2 runs (96 to 137 atoms): 25 to 76 s each on 16 vCPUs (AMD EPYC, Intel Xeon).", "searches for saddles and their ends with a learned potential, and not DFT (137 atoms): 17 s on one shared H100.", "rev-vdW-DF2 force constants of an adsorbate by finite differences in our DFT code, 7 runs (137 atoms): 729 to 1,264 s each on 16 vCPUs (AMD EPYC, Intel Xeon)."]}